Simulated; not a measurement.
{"formula": "GdCr4Al8", "space_group": "I4/mmm", "property": "altermagnetism and spin splitting", "method": {"name": "r²SCAN", "program": "dft", "known_error": "Its classing of a given order agreed with a second analysis for all 137 antiferromagnets in our tests, so it is as sure as the calculated order and structure."}, "notes": ["The remaining notes are on the crystal's structure and ground state.", "r²SCAN puts the magnetic metals Cr, Fe and Co too low in energy beside many of their compounds, so one that has been made can seem unstable, most of all where that element is among its competing phases.", "r²SCAN can give a metal moments that are too large, or that the real one lacks, and can choose the wrong order."], "caution": "The crystal's structure or ground state is in some doubt; see the notes after the results.", "structure": {"cell": {"a": 9.035, "c": 5.194}, "sites": [["Gd", "2a", 0, 0, 0], ["Cr", "8f", 0.25, 0.25, 0.25], ["Al", "8i", 0.3491, 0, 0], ["Al", "8j", 0.2742, 0.5, 0]], "relaxed_in": "r²SCAN", "starting_structure": "a calculated one from the Materials Project"}, "values": {"is_altermagnet": false, "largest_spin_moment_within_a_sphere_μB": 7.13}, "ground_state": {"method": "r²SCAN", "program": "dft", "energy_above_hull_meV_per_atom": 2, "magnetic_order": "antiferromagnetic"}, "notes_on_the_results": {"notes": ["In the calculated order, Cr spins are opposed in all of the Cr–Cr pairs at 2.60 Å. In the calculated order, Gd spins are parallel out to 5.19 Å, and opposed in all of the Gd–Gd pairs at 6.90 Å and in none at 9.03 Å. The real crystal's pattern can be another.", "It isn't an altermagnet, since a translation takes one spin's atoms to the other's, which makes the two spins' bands the same at every k-point. None of the orders that were searched is one.", "The remaining notes are on the crystal's structure and ground state.", "In its magnetic order, a distortion shifts atoms by up to 0.03 Å, which is averaged out in the structure that is given."]}}